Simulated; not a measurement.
{"material": "amorphous In₆₅Sn₃₅ oxide", "family": "amorphous oxide semiconductors", "design": {"base": "In", "second": "Sn", "second_percent": 35, "third": null, "third_percent": 0, "fourth": null, "fourth_percent": 0}, "nominal_atomic_percent": {"In": 24.3, "O": 62.62, "Sn": 13.08}, "method": "One cell of this glass, which learned potentials quenched from the melt and DFT then relaxed. One cell's values scatter about the glass's. Springs kept the hot anions from pairing. So fast a quench leaves more disorder than a real glass has, and the composition may really crystallise or unmix. VASP then calculated the cells in r²SCAN+rVV10 at one k-point, without spin. A cell counts as relaxed if no force is over 0.15 eV/Å. A learned potential proposes how the ions follow a strain or a field, and directions in which it slides are pinned. That can leave one cell's modulus a fifth too high. The moduli are Voigt's averages, an upper bound. Neighbours are counted within 1.32 times the cation's usual distance to its three nearest anions, and their means are over the cations. The mean bond length averages each kind of bond's median. The formation energy is from the elements' crystals and molecules, whose runs had their own cutoff and k-meshes, with no correction. The electrons' responses are plain r²SCAN's. The spectrum is of independent electrons on a finer mesh, with the empty bands raised by HSE06's shift. Tauc's line is fitted where α is 30,000 to 200,000 per cm, and no gap is given where it ends well below the cells' lowest transitions. The index is at 633 nm, from ε∞ in a finite field, with that spectrum's dispersion.", "check_against_measurements": {"summary": "Against measurements on dense films and bulk glasses of oxides and oxynitrides, this method's mean error, and its root-mean-square error in a change, were: density 1% low and 5% (45 cases); Young's modulus 18% low and 21% (29 cases); index 1% high and 3% (34 cases); dielectric constant κ 3% low and 37% (76 cases); Tauc gap 13% low and 23% (31 cases, and 1 with no value). Over amorphous materials of all sorts, they were 1% high and 2% for 50 bond lengths, and 1% high and 13% for 53 coordination numbers. No formation energy or thermal conductivity was compared.", "properties": {"density": {"bar": "met", "least_change_taken_as_resolved": "12%"}, "Young's modulus": {"bar": "missed, with an error in a change of 21% (23% among films), against a bar of 11% and 64% for predicting no change", "least_change_taken_as_resolved": "26%"}, "refractive index": {"bar": "missed, with an error in a change of 4.1% among films, against a bar of 3.5% and 19% for predicting no change", "least_change_taken_as_resolved": "7%"}, "dielectric constant κ": {"bar": "missed, with an error in a change of 37% (45% among films), against a bar of 15% and 90% for predicting no change", "least_change_taken_as_resolved": "57%"}, "mean bond length": {"bar": "missed, with an error in a change of 2.7% among films, against a bar of 2% and 22% for predicting no change", "least_change_taken_as_resolved": "4%"}, "mean coordination number": {"bar": "missed, with an error in a change of 13% (15% among films), against a bar of 10% and 69% for predicting no change", "least_change_taken_as_resolved": "17%"}}}, "atoms_in_the_cell": {"In": 24, "O": 62, "Sn": 13}, "density_g_per_cm3": 6.847, "youngs_modulus_gpa": 106.857, "mean_coordination": 5.703, "mean_bond_length_angstrom": 2.121, "formation_energy_ev_per_atom": -1.768, "bulk_modulus_gpa": 104.99, "shear_modulus_gpa": 40.161, "failures": [], "structure_from_the_learned_potential": {"cubic_cell_side_angstrom": 10.874, "positions_angstrom": {"In": [[3.373, 10.611, 3.194], [10.346, 10.008, 4.629], [3.389, 10.654, 6.469], [2.533, 5.005, 3.458], [5.602, 2.524, 8.55], [7.777, 7.785, 6.09], [7.713, 0.17, 0.125], [4.883, 7.686, 7.593], [10.412, 7.069, 10.69], [7.28, 4.997, 3.885], [0.208, 10.861, 0.633], [8.931, 2.177, 5.838], [6.746, 10.531, 7.796], [1.962, 7.859, 5.875], [4.754, 7.616, 3.595], [10.201, 4.761, 2.54], [2.183, 3.337, 10.865], [8.582, 7.776, 2.895], [5.376, 2.146, 1.319], [4.347, 2.423, 4.656], [10.534, 5.354, 5.679], [1.071, 2.12, 3.219], [4.977, 9.189, 0.531], [1.623, 2.808, 6.553]], "O": [[1.376, 6.059, 6.72], [8.259, 9.259, 4.47], [9.999, 1.111, 4.279], [1.766, 6.905, 3.968], [2.229, 1.081, 7.56], [4.943, 3.089, 6.712], [8.171, 3.287, 7.512], [3.019, 5.156, 10.415], [5.76, 0.175, 0.803], [9.512, 8.316, 9.31], [6.701, 5.551, 6.195], [4.146, 5.711, 7.866], [1.342, 0.16, 2.453], [1.058, 10.06, 9.064], [0.464, 6.234, 1.483], [10.577, 8.658, 3.117], [2.998, 4.168, 5.356], [2.144, 3.574, 2.007], [1.432, 1.469, 10.541], [7.275, 0.823, 6.065], [7.266, 1.314, 9.126], [8.526, 5.888, 9.94], [1.786, 3.62, 8.594], [2.25, 1.644, 4.898], [9.986, 0.968, 7.396], [0.926, 8.75, 0.489], [0.623, 4.244, 4.068], [9.117, 6.335, 6.931], [1.179, 6.937, 9.318], [6.797, 7.04, 3.851], [3.309, 10.118, 10.488], [0.2, 9.123, 6.35], [9.589, 0.263, 9.888], [3.073, 8.72, 7.662], [4.723, 0.425, 5.027], [4.726, 0.421, 8.144], [9.431, 3.458, 10.187], [3.966, 1.698, 2.698], [10.318, 2.718, 1.966], [3.914, 6.148, 2.313], [8.501, 3.335, 4.094], [8.754, 8.045, 0.89], [6.899, 1.153, 3.278], [6.109, 7.304, 0.638], [5.97, 9.054, 6.333], [6.761, 7.099, 8.331], [3.267, 8.723, 2.133], [10.57, 3.452, 6.501], [7.501, 2.334, 0.976], [5.704, 4.294, 0.924], [5.32, 4.256, 4.144], [9.324, 6.105, 4.08], [4.18, 6.939, 5.508], [9.169, 0.086, 1.655], [5.449, 9.511, 3.191], [6.516, 4.305, 9.304], [4.002, 7.606, 10.094], [2.645, 9.535, 4.881], [8.444, 9.449, 7.248], [4.128, 2.308, 10.186], [6.704, 9.496, 9.803], [8.256, 5.115, 1.842]], "Sn": [[6.567, 10.539, 4.558], [2.963, 0.823, 9.372], [4.747, 4.995, 6.018], [7.759, 5.236, 7.95], [4.613, 5.93, 0.448], [8.688, 1.782, 2.69], [10.185, 9.854, 8.114], [7.706, 4.214, 0.148], [7.639, 7.761, 10.071], [1.373, 7.946, 2.316], [9.205, 2.066, 8.866], [2.253, 8.6, 9.674], [2.256, 5.501, 8.473]]}}, "structure_relaxed_by_dft": {"cubic_cell_side_angstrom": 10.867, "positions_angstrom": {"In": [[3.357, 10.607, 3.196], [10.379, 10.021, 4.599], [3.379, 10.644, 6.468], [2.532, 4.998, 3.458], [5.602, 2.513, 8.545], [7.793, 7.783, 6.057], [7.71, 0.173, 0.122], [4.891, 7.675, 7.566], [10.409, 7.074, 10.678], [7.271, 5.002, 3.881], [0.195, 10.854, 0.659], [8.917, 2.181, 5.835], [6.741, 10.518, 7.786], [1.956, 7.844, 5.875], [4.758, 7.612, 3.604], [10.203, 4.763, 2.535], [2.162, 3.331, 10.856], [8.578, 7.789, 2.885], [5.354, 2.153, 1.307], [4.353, 2.411, 4.648], [10.523, 5.35, 5.677], [1.063, 2.126, 3.224], [4.98, 9.188, 0.554], [1.609, 2.807, 6.544]], "O": [[1.367, 6.05, 6.729], [8.277, 9.276, 4.454], [9.997, 1.131, 4.275], [1.752, 6.892, 3.968], [2.242, 1.106, 7.555], [4.932, 3.074, 6.709], [8.152, 3.283, 7.515], [3.029, 5.139, 10.408], [5.759, 0.187, 0.806], [9.512, 8.306, 9.29], [6.688, 5.535, 6.194], [4.141, 5.7, 7.859], [1.321, 0.152, 2.479], [1.082, 10.046, 9.018], [0.473, 6.232, 1.478], [10.578, 8.651, 3.103], [2.989, 4.155, 5.355], [2.122, 3.577, 2.002], [1.425, 1.45, 10.55], [7.273, 0.822, 6.064], [7.273, 1.312, 9.119], [8.518, 5.884, 9.932], [1.743, 3.615, 8.605], [2.248, 1.624, 4.896], [9.986, 0.96, 7.383], [0.927, 8.753, 0.482], [0.618, 4.233, 4.077], [9.105, 6.326, 6.92], [1.189, 6.925, 9.326], [6.802, 7.049, 3.866], [3.319, 10.112, 10.484], [0.2, 9.11, 6.331], [9.596, 0.26, 9.886], [3.079, 8.7, 7.653], [4.717, 0.413, 5.023], [4.726, 0.408, 8.136], [9.427, 3.473, 10.167], [3.951, 1.693, 2.691], [10.305, 2.716, 1.95], [3.908, 6.148, 2.314], [8.491, 3.342, 4.093], [8.752, 8.061, 0.883], [6.885, 1.168, 3.292], [6.121, 7.292, 0.636], [5.976, 9.044, 6.29], [6.754, 7.096, 8.324], [3.265, 8.72, 2.127], [10.546, 3.449, 6.513], [7.497, 2.339, 0.978], [5.701, 4.295, 0.931], [5.315, 4.253, 4.136], [9.317, 6.116, 4.078], [4.169, 6.925, 5.506], [9.146, 0.078, 1.675], [5.46, 9.5, 3.169], [6.5, 4.305, 9.301], [4.0, 7.602, 10.11], [2.635, 9.52, 4.874], [8.431, 9.431, 7.247], [4.12, 2.31, 10.18], [6.695, 9.493, 9.795], [8.253, 5.117, 1.844]], "Sn": [[6.562, 10.527, 4.554], [2.955, 0.818, 9.369], [4.738, 4.977, 6.015], [7.748, 5.234, 7.947], [4.61, 5.929, 0.453], [8.676, 1.787, 2.691], [10.181, 9.84, 8.098], [7.699, 4.219, 0.15], [7.638, 7.762, 10.058], [1.379, 7.938, 2.31], [9.214, 2.064, 8.859], [2.261, 8.594, 9.669], [2.257, 5.486, 8.476]]}}, "run_times": ["melt and quench on the learned potential PET-MAD-S 1.6, 2 runs (99 atoms): 5,874 to 6,115 s each on 4 vCPUs (Intel Xeon).", "r²SCAN+rVV10 relaxation in VASP, 6 runs (99 atoms): 493 to 5,262 s each on 16 vCPUs (AMD EPYC, Intel Xeon).", "r²SCAN response to a field in VASP, 4 runs (99 atoms): 1,746 to 3,998 s each on 16 vCPUs (AMD EPYC, Intel Xeon).", "r²SCAN+rVV10 force constants in VASP, 4 runs (99 atoms): 785 to 1,154 s each on 16 vCPUs (AMD EPYC, Intel Xeon).", "r²SCAN+rVV10 elastic constants in VASP, 6 runs (99 atoms): 1,225 to 2,389 s each on 16 vCPUs (AMD EPYC, Intel Xeon).", "HSE06 levels in VASP, 4 runs (99 atoms): 200 to 341 s each on 16 vCPUs (AMD EPYC, Intel Xeon).", "r²SCAN optical spectrum in VASP, 4 runs (99 atoms): 1,059 to 2,260 s each on 16 vCPUs (AMD EPYC, Intel Xeon).", "melt and quench on the learned potential PET-MAD-S 1.6, 4 runs (99 atoms): 2,644 to 5,347 s each on 16 vCPUs (AMD EPYC, Intel Xeon)."]}